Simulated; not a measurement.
{"formula": "BaCa2In6O12", "space_group": "P-6", "property": "Pockels effect", "method": {"name": "r²SCAN perturbation theory for χ⁽²⁾, the Raman tensors, the Born charges and the vibrations at Γ, in a clamped cell at 0 K and at low optical frequency", "program": "The DFT code, with our own scripts for combining those by Veithen, Gonze and Ghosez's formula", "known_error": "In our tests on ten bulk crystals with gaps over 1.5 eV in r²SCAN, a main entry was typically 16% from the measured one and 0.6 to 1.3 times it, but three or four times off against films of AlN and GaN, and other entries were rougher."}, "notes": ["r is in Voigt's notation, with x along a and z along c. Symmetry gives the entries that aren't listed, and all change sign in the inverted crystal.", "Each largest value is over all polarisations of the light and directions of the field. The field's sense, which isn't given, is the one that makes r positive, and its parts' signs follow that.", "A field E changes the refractive index n by −n³rE/2.", "The remaining notes are on the crystal's structure and ground state.", "The gap in r²SCAN is typically 20 to 30% too narrow, by our tests."], "structure": {"cell": {"a": 9.907, "c": 3.249}, "sites": [["Ba", "1a", 0, 0, 0], ["Ca", "1c", "1/3", "2/3", 0], ["Ca", "1f", "2/3", "1/3", 0.5], ["In", "3j", 0.005, 0.353, 0], ["In", "3k", 0.3525, 0.3483, 0.5], ["O", "3j", 0.1126, 0.8019, 0], ["O", "3j", 0.5316, 0.3975, 0], ["O", "3k", 0.1304, 0.5285, 0.5], ["O", "3k", 0.2859, 0.1017, 0.5]], "relaxed_in": "r²SCAN", "starting_structure": "a calculated one from the Alexandria database"}, "values": {"largest_r_pm_per_V": 0.27, "largest_n3r_pm_per_V": 2.35, "largest_n3r_over_the_permittivity_along_the_field_pm_per_V": 0.14, "of_the_largest_r": {"light_polarised": "along a", "field": "at θ = 90° from z and φ = 74° from x", "electrons_part_pm_per_V": 0.16, "ions_part_pm_per_V": 0.11, "clamped_permittivity_along_the_field": 16.3, "vibrations_that_give_most": [{"frequency_cm-1": 135, "part_pm_per_V": 0.38, "kinetic_energy": "38% on Ba, 28% on In and 25% on O"}, {"frequency_cm-1": 186, "part_pm_per_V": -0.26, "kinetic_energy": "47% on O, 36% on In and 12% on Ca"}, {"frequency_cm-1": 277, "part_pm_per_V": 0.16, "kinetic_energy": "44% on O, 30% on In and 25% on Ca"}]}, "r_pm_per_V": {"r22": 0.26, "r11": -0.08}, "electrons_parts_pm_per_V": {"r22": 0.16, "r11": -0.04}, "ions_parts_pm_per_V": {"r22": 0.1, "r11": -0.04}, "refractive_indices_for_light_polarised": {"across c": 2.048, "along c": 2.075}}, "ground_state": {"method": "r²SCAN", "program": "dft", "energy_above_hull_meV_per_atom": 0, "magnetic_order": "none"}, "notes_on_the_results": {"notes": ["The electrons' response keeps r²SCAN's own gap, which is about 2.8 eV on its k-mesh, though a mesh can miss the band edges. The cell is clamped, as above its acoustic resonances, so the part that a piezoelectric strain adds is left out.", "The product n³r is largest for about the same light and field as r.", "The ratio of n³r to the clamped permittivity along the field is largest for about the same light and field as r."]}, "run_times": {"this_property": ["r²SCAN DFPT Raman tensors and χ⁽²⁾ with their ground state (21 atoms, 63 k-points, 81-point k-mesh for the density and further k-points of its own for the field's response): 4.7 min on 16 vCPUs (Intel Xeon).", "r²SCAN DFPT Γ-point phonons, permittivity and Born charges with their ground state (21 atoms, 81 k-points, further k-points of its own for the field's response): 3.1 min on 16 vCPUs (Intel Xeon).", "Together these used 2.1 vCPU-hours."]}}